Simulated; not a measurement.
{"formula": "LiCaBiCl6", "space_group": "P-31c", "property": "spin–orbit splittings at the band edges", "method": {"name": "r²SCAN with spin–orbit coupling", "program": "dft", "known_error": "In our tests on 11 semiconductors with no atom heavier than tellurium, r²SCAN's split-off energies were typically 5% under the measured ones (in Carrier and Wei, arXiv:cond-mat/0403409), while its gaps are usually too narrow, and its spin splittings have had only one test against measurement (Sakano et al., arXiv:1205.3005)."}, "notes": ["The bands, and so the gap, were made self-consistent with spin–orbit coupling, with no atom moved.", "The crystal has an inversion, which with time reversal keeps every level twofold, so no band's spins are split.", "Coordinates of k are in the reciprocal axes of the conventional cell.", "The remaining notes are on the crystal's structure and ground state.", "Without spin–orbit coupling, the gap in r²SCAN+rVV10 of a compound of Pb, Bi or Po can be far wider than the real one, as it is in PbTe and Bi₂Te₃.", "With spin–orbit coupling a gap in r²SCAN+rVV10 is usually too narrow, so it needn't be nearer the real one than the gap without."], "values": {"r²SCAN_gap_without_the_coupling_eV": 4.51, "r²SCAN_gap_with_the_coupling_eV": 3.34, "valence_top_at": "near k = (0.25, −0.12, 0.33)", "conduction_bottom_at": "Γ", "valence_spin_splitting_meV": 0, "valence_spin_splitting_coefficient_α_eV_Å": 0, "conduction_spin_splitting_meV": 0, "conduction_spin_splitting_coefficient_α_eV_Å": 0}, "structure": {"cell": {"a": 6.789, "c": 11.605}, "sites": [["Li", "2b", 0, 0, 0], ["Ca", "2c", "1/3", "2/3", 0.25], ["Bi", "2d", "2/3", "1/3", 0.25], ["Cl", "12i", 0, 0.3301, 0.6211]], "relaxed_in": "r²SCAN+rVV10", "starting_structure": "a calculated one from the Alexandria database"}, "ground_state": {"method": "r²SCAN+rVV10", "program": "dft", "energy_above_hull_meV_per_atom": 32, "magnetic_order": "none"}, "notes_on_the_results": {"notes": ["Without the coupling, neither edge is a threefold level that lies clear of the other bands, so no split-off energy is given."]}, "run_times": {"this_property": ["r²SCAN single point, 2 runs (18 atoms): 11 s (32 k-points) and 25 s (144 k-points) on 4 vCPUs (Intel Xeon).", "r²SCAN single point with band energies (18 atoms, 32 k-points, bands at 24 k-points): 7 s on 16 vCPUs (Intel Xeon).", "r²SCAN single point with band energies (18 atoms, 32 k-points, bands at 5 k-points): 18 s on 4 vCPUs (Intel Xeon).", "r²SCAN+SOC single point with band energies (18 atoms, 32 k-points, with a search for the band edges over many further k-points): 22 s on 16 vCPUs (Intel Xeon).", "Together these used 11 vCPU-minutes."]}}